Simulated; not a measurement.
{"formula": "Hf3Zr3CoAl2", "space_group": "P-62m", "property": "relaxed structure and formation energy", "method": {"name": "r²SCAN", "program": "dft", "known_error": "On alloys and other crystals with few anions or none in our tests, it missed measured formation enthalpies by 0.05 eV per atom and volumes by 1.5% on average. Its competing phases and elements may have used one too. Put on one zero, their energies agreed within 0.13 meV per atom in nine of ten, but about one magnetic run in fifty ended in another state."}, "notes": ["A learned potential took the relaxation's first steps, and DFT finished it. No distortion of lower symmetry was looked for, except any that an order of spins or orbitals brings, so the crystal may be unstable against one.", "The values with spin–orbit coupling rest on a further run, with no atom moved and the spins started along c. All the others leave it out.", "The hull is built from a list of measured and predicted phases of these elements, in the same method. Most of those were relaxed by a learned potential and then loosely by DFT, which in a few left the potential's cell as it was.", "In our tests the cohesive energies of 22 transition metals missed by 0.4 eV per atom on average, and a compound carries its elements' errors in proportion.", "The states at the Fermi level are averaged over about 0.1 eV.", "Our list of phases has no other structure of this formula, so none was compared.", "r²SCAN puts the magnetic metals Cr, Fe and Co too low in energy beside many of their compounds, so one that has been made can seem unstable, most of all where that element is among its competing phases. In our tests, the formation energies of CoSb, Co₂P, Zr₂Co, HfCo₂, FeGe, FeSi and Cr₃Si lay about 0.1 to 0.2 eV per atom above measured ones, but those of Pt's alloys with Cr or Fe (CrPt₃, FePt, FePt₃ and Fe₃Pt) lay about as far below."], "caution": "Some of these results are doubtful; see the notes after them.", "values": {"formation_energy_eV_per_atom": -0.347, "energy_above_hull_meV_per_atom": 12, "cohesive_energy_eV_per_atom": 5.69, "band_gap_eV": 0.0, "states_at_fermi_level_per_eV_per_atom": 1.14, "unenhanced_sommerfeld_coefficient_mJ_per_K2_per_mol_of_atoms": 2.68, "density_g_per_cm3": 8.57, "volume_Å3_per_atom": 19.84, "magnetic_order": "ferromagnetic", "kind_of_order_is_decided_in_this_method": false, "net_moment_μB_per_formula_unit": 0.45, "formation_energy_with_spin_orbit_eV_per_atom": -0.353, "band_gap_with_spin_orbit_eV": 0.0, "dimensions_of_bonding": 3, "is_polar": false, "nearest_neighbours_Å": {"Hf–Co": 2.56, "Zr–Al": 2.92}, "neighbours": {"Hf": "2 Co at 2.56 Å (81° apart), 2 Al at 3.02 Å, 6 Zr (4 at 3.22 and 2 at 3.24 Å) and 4 Hf (2 at 3.33 and 2 at 3.36 Å)", "Zr": "4 Al at 2.92 Å, 1 Co at 3.15 Å, 6 Hf (4 at 3.22 and 2 at 3.24 Å) and 2 Zr at 3.33 Å", "Co": "6 Hf at 2.56 Å and 3 Zr at 3.15 Å", "Al": "6 Zr at 2.92 Å and 3 Hf at 3.02 Å"}, "shortest_distances_of_other_pairs_Å": {"Co–Co": 3.33, "Al–Al": 3.33}, "lowest_mixture_of_other_formulas": [{"formula": "Zr4Al3", "space_group": "P6/mmm", "share_of_atoms": 0.518, "formation_energy_eV_per_atom": -0.512, "structure_is_from": "the Materials Project"}, {"formula": "HfCo", "space_group": "Pm-3m", "share_of_atoms": 0.222, "formation_energy_eV_per_atom": -0.412, "structure_is_from": "the Materials Project"}, {"formula": "Hf", "share_of_atoms": 0.204}, {"formula": "HfZr2", "space_group": "P6/mmm", "share_of_atoms": 0.056, "formation_energy_eV_per_atom": -0.03, "structure_is_from": "OQMD"}], "energy_above_that_mixture_meV_per_atom": 12}, "structure": {"cell": {"a": 7.866, "c": 3.332}, "sites": [["Hf", "3f", 0.2465, 0, 0], ["Zr", "3g", 0.5994, 0, 0.5], ["Co", "1b", 0, 0, 0.5], ["Al", "2c", "1/3", "2/3", 0]], "relaxed_in": "r²SCAN", "before_relaxation": {"source": "a calculated one from the Open Quantum Materials Database", "space_group": "P-62m", "cell": {"a": 7.879, "c": 3.316}, "sites": [["Hf", "3f", 0.2483, 0, 0], ["Zr", "3g", 0.5996, 0, 0.5], ["Co", "1b", 0, 0, 0.5], ["Al", "2c", "1/3", "2/3", 0]]}}, "notes_on_the_results": {"notes": ["Its moments are too faint for the states to be ranked, so the kind of order isn't decided.", "The formation energy is relative to hcp Hf, ω-Zr (lower in r²SCAN than its usual form), ferromagnetic fcc Co (lower in r²SCAN than its usual form) and fcc Al.", "DFT often gives a metal weak moments that the real one lacks, so this one's may not be real.", "Its states at the Fermi level have no value with spin–orbit coupling, since the ground state and the further runs with it and without it don't all have the same net moment, which may or may not be the coupling's doing."]}, "run_times": {"relaxation_and_ground_state": ["The learned potential PET-OMat, first guess at the structure, which DFT may not use (9 atoms): 12 s on 4 vCPUs (AMD EPYC).", "r²SCAN single point, 6 runs (9 atoms): from 20 s (300 k-points, light settings) to 90 s (432 k-points, spin-polarised, light settings) on 4 vCPUs (AMD EPYC), summing to 5.7 min.", "r²SCAN single point, 4 runs (spin-polarised): from 34 s (9 atoms, 735 k-points) to 1.7 min (18 atoms, 216 k-points, light settings) on 16 vCPUs (AMD EPYC), summing to 3.7 min.", "r²SCAN relaxation, 2 runs (9 atoms, spin-polarised): 27 s (275 k-points, 5 steps) and 55 s (735 k-points, 4 steps) on 16 vCPUs (AMD EPYC).", "r²SCAN single point with band energies (9 atoms, 735 k-points, bands at 144 k-points, spin-polarised): 69 s on 16 vCPUs (AMD EPYC).", "r²SCAN single point with density of states (9 atoms, 144 k-points, 1,152-point k-mesh for the density of states, spin-polarised): 18 s on 16 vCPUs (AMD EPYC).", "r²SCAN+SOC single point with density of states (9 atoms, 144 k-points, 1,152-point k-mesh for the density of states): 2.7 min on 16 vCPUs (AMD EPYC).", "Together these used 2.8 vCPU-hours."]}}